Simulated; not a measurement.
{"material": "amorphous B₀.₉Nb₀.₁O₁.₆ on GaN", "family": "amorphous insulators on GaN and silicon carbide", "design": {"channel": "GaN", "host": "B", "guest": "Nb", "share": 0.1, "nitrogen": 0}, "what": "one periodic stack of amorphous B₀.₉Nb₀.₁O₁.₆ and GaN(0001), with two interfaces", "formula": "Ga120Nb5B45H18N120O89", "method": "Quenched from the melt with the learned potential PET-MAD, and partly relaxed in r²SCAN with the channel's inner planes held. The barriers use this stack's line-up, HSE06 edges for the channel, and dielectric-dependent PBE0 edges for the vibrating glass. The channel is two mirrored halves, whose backs are capped with hydrogen and face each other across a gap.", "check_against_measurements": {"summary": "Barriers for holes were compared with 18 photoemission values from three groups, mostly of simple oxides on GaN. A change of insulator within one group's values was 0.63 eV off, against 1.03 eV for predicting no change, but among the metal oxides alone it was hardly better than predicting no change. Barriers for electrons failed the same check (1.6 eV off, no better than no change), and oxynitrides, the interface's own dipole and the other properties are unchecked.", "properties": {"barrier for holes": {"bar": "missed, with an error in a change of 0.63 eV, where 0.5 was allowed and predicting no change gives 1.03", "least_change_taken_as_resolved": "0.65 eV"}}, "failed": {"barrier for electrons": "an error in a change of 1.63 eV, against a bar of 0.50 and 1.60 for predicting no change"}}, "known_limit": "Against 12 measured cases on GaN and SiC, ten of this method's conduction edges were within about 0.8 eV, as often high as low. MgO's was about 3 eV too low, and that of an oxide of Al and Ti 1.5 eV too high. So a change in the barrier for electrons between insulators was no better than predicting none.", "caveats": ["By our own rule, a cell is partly crystallised if its cations' strongest Bragg peak is over half a perfect crystal's. Glassy ones have 0.15 to 0.4 of it, and some lie between.", "The hybrid's gaps of these glasses can miss those of real films by about 2 eV either way. Silica's is 9.9 eV against a measured 8.9 (Afanas'ev and Stesmans, 2000), and MgO's barriers on GaN are 2.3 eV for holes and 0.1 for electrons, against a measured 1.2 and 2.8 (Supardan and colleagues, 2019)."], "quench_ps": 13.8, "partly_crystallised": false, "strongest_bragg_peak_of_the_cations": 0.16, "barriers_ev": {"electrons": 2.383, "holes": 2.426}, "r2scan_gap_at_one_k_point_ev": 1.944, "largest_force_left_ev_angstrom": 0.105, "structure_from_learned_potential": {"lattice_angstrom": [[9.567, 5.524, 0.0], [-9.567, 5.524, 0.0], [0.0, 0.0, 48.032]], "sites_fractional": [["Ga", 0.0019, 0.5009, 0.585], ["Ga", 0.1656, 0.834, 0.5853], ["Ga", 0.9943, 0.0024, 0.5841], ["Ga", 0.1659, 0.3309, 0.5769], ["Ga", 0.3323, 0.6622, 0.5854], ["Ga", 0.3314, 0.1633, 0.5847], ["Ga", 0.4959, 0.5001, 0.5853], ["Ga", 0.6644, 0.8324, 0.5833], ["Ga", 0.4982, 0.9952, 0.5857], ["Ga", 0.6672, 0.3345, 0.5782], ["Ga", 0.8278, 0.6668, 0.5842], ["Ga", 0.8329, 0.1619, 0.5852], ["N", 0.1676, 0.6676, 0.5717], ["N", 0.3343, 0.9987, 0.5712], ["N", 0.1681, 0.1651, 0.5696], ["N", 0.331, 0.4981, 0.5691], ["N", 0.4958, 0.8299, 0.5709], ["N", 0.4993, 0.3337, 0.5714], ["N", 0.6611, 0.6627, 0.5705], ["N", 0.8293, 0.9987, 0.5694], ["N", 0.6672, 0.1659, 0.5719], ["N", 0.8356, 0.5004, 0.5704], ["N", 0.997, 0.8349, 0.5719], ["N", 0.9982, 0.3323, 0.5706], ["Ga", 0.1677, 0.6674, 0.5309], ["Ga", 0.3336, 0.9992, 0.5307], ["Ga", 0.1668, 0.1649, 0.5292], ["Ga", 0.3346, 0.5017, 0.5291], ["Ga", 0.4993, 0.8327, 0.5305], ["Ga", 0.4984, 0.3337, 0.53], ["Ga", 0.6659, 0.6663, 0.5303], ["Ga", 0.8329, 0.9996, 0.5298], ["Ga", 0.6666, 0.1646, 0.5301], ["Ga", 0.8352, 0.5015, 0.5296], ["Ga", 1.0, 0.8338, 0.5308], ["Ga", 0.9982, 0.3333, 0.5296], ["N", 0.0, 0.5, 0.5167], ["N", 0.1667, 0.8333, 0.5167], ["N", 0.0, 0.0, 0.5167], ["N", 0.1667, 0.3333, 0.5167], ["N", 0.3333, 0.6667, 0.5167], ["N", 0.3333, 0.1667, 0.5167], ["N", 0.5, 0.5, 0.5167], ["N", 0.6667, 0.8333, 0.5167], ["N", 0.5, 0.0, 0.5167], ["N", 0.6667, 0.3333, 0.5167], ["N", 0.8333, 0.6667, 0.5167], ["N", 0.8333, 0.1667, 0.5167], ["Ga", 0.0, 0.5, 0.476], ["Ga", 0.1667, 0.8333, 0.476], ["Ga", 0.0, 0.0, 0.476], ["Ga", 0.1667, 0.3333, 0.476], ["Ga", 0.3333, 0.6667, 0.476], ["Ga", 0.3333, 0.1667, 0.476], ["Ga", 0.5, 0.5, 0.476], ["Ga", 0.6667, 0.8333, 0.476], ["Ga", 0.5, 0.0, 0.476], ["Ga", 0.6667, 0.3333, 0.476], ["Ga", 0.8333, 0.6667, 0.476], ["Ga", 0.8333, 0.1667, 0.476], ["N", 0.1667, 0.6667, 0.4627], ["N", 0.3333, 1.0, 0.4627], ["N", 0.1667, 0.1667, 0.4627], ["N", 0.3333, 0.5, 0.4627], ["N", 0.5, 0.8333, 0.4627], ["N", 0.5, 0.3333, 0.4627], ["N", 0.6667, 0.6667, 0.4627], ["N", 0.8333, 1.0, 0.4627], ["N", 0.6667, 0.1667, 0.4627], ["N", 0.8333, 0.5, 0.4627], ["N", 0.0, 0.8333, 0.4627], ["N", 1.0, 0.3333, 0.4627], ["Ga", 0.1667, 0.6667, 0.4219], ["Ga", 0.3333, 1.0, 0.4219], ["Ga", 0.1667, 0.1667, 0.4219], ["Ga", 0.3333, 0.5, 0.4219], ["Ga", 0.5, 0.8333, 0.4219], ["Ga", 0.5, 0.3333, 0.4219], ["Ga", 0.6667, 0.6667, 0.4219], ["Ga", 0.8333, 1.0, 0.4219], ["Ga", 0.6667, 0.1667, 0.4219], ["Ga", 0.8333, 0.5, 0.4219], ["Ga", 0.0, 0.8333, 0.4219], ["Ga", 1.0, 0.3333, 0.4219], ["N", 0.0, 0.5, 0.4086], ["N", 0.1667, 0.8333, 0.4086], ["N", 0.0, 0.0, 0.4086], ["N", 0.1667, 0.3333, 0.4086], ["N", 0.3333, 0.6667, 0.4086], ["N", 0.3333, 0.1667, 0.4086], ["N", 0.5, 0.5, 0.4086], ["N", 0.6667, 0.8333, 0.4086], ["N", 0.5, 0.0, 0.4086], ["N", 0.6667, 0.3333, 0.4086], ["N", 0.8333, 0.6667, 0.4086], ["N", 0.8333, 0.1667, 0.4086], ["Ga", 0.0, 0.5, 0.3679], ["Ga", 0.1667, 0.8333, 0.3679], ["Ga", 0.0, 0.0, 0.3679], ["Ga", 0.1667, 0.3333, 0.3679], ["Ga", 0.3333, 0.6667, 0.3679], ["Ga", 0.3333, 0.1667, 0.3679], ["Ga", 0.5, 0.5, 0.3679], ["Ga", 0.6667, 0.8333, 0.3679], ["Ga", 0.5, 0.0, 0.3679], ["Ga", 0.6667, 0.3333, 0.3679], ["Ga", 0.8333, 0.6667, 0.3679], ["Ga", 0.8333, 0.1667, 0.3679], ["N", 0.1667, 0.6667, 0.3545], ["N", 0.3333, 1.0, 0.3545], ["N", 0.1667, 0.1667, 0.3545], ["N", 0.3333, 0.5, 0.3545], ["N", 0.5, 0.8333, 0.3545], ["N", 0.5, 0.3333, 0.3545], ["N", 0.6667, 0.6667, 0.3545], ["N", 0.8333, 1.0, 0.3545], ["N", 0.6667, 0.1667, 0.3545], ["N", 0.8333, 0.5, 0.3545], ["N", 0.0, 0.8333, 0.3545], ["N", 1.0, 0.3333, 0.3545], ["H", 0.3333, 1.0, 0.3333], ["H", 0.1667, 0.1667, 0.3333], ["H", 0.3333, 0.5, 0.3333], ["H", 0.5, 0.8333, 0.3333], ["H", 0.6667, 0.6667, 0.3333], ["H", 0.6667, 0.1667, 0.3333], ["H", 0.8333, 0.5, 0.3333], ["H", 0.0, 0.8333, 0.3333], ["H", 1.0, 0.3333, 0.3333], ["Ga", 0.0048, 0.5056, 0.9986], ["Ga", 0.1631, 0.8294, 0.0028], ["Ga", 0.004, 0.0048, 0.9981], ["Ga", 0.1699, 0.3272, 0.9997], ["Ga", 0.3315, 0.6616, 0.0004], ["Ga", 0.3326, 0.155, 0.999], ["Ga", 0.5047, 0.4989, 0.9993], ["Ga", 0.6679, 0.8336, 0.9995], ["Ga", 0.4963, 0.9908, 0.008], ["Ga", 0.6737, 0.3253, 0.9991], ["Ga", 0.8278, 0.6644, 0.9983], ["Ga", 0.8289, 0.1721, 0.9995], ["N", 0.1675, 0.6657, 0.0154], ["N", 0.3311, 0.9928, 0.0158], ["N", 0.1725, 0.1624, 0.0141], ["N", 0.335, 0.4963, 0.0126], ["N", 0.498, 0.8257, 0.0144], ["N", 0.503, 0.3257, 0.0107], ["N", 0.6665, 0.669, 0.0143], ["N", 0.8351, 0.0058, 0.0116], ["N", 0.6614, 0.1585, 0.0155], ["N", 0.8328, 0.4978, 0.0117], ["N", 0.9965, 0.8326, 0.0119], ["N", 0.0009, 0.3345, 0.0114], ["Ga", 0.1669, 0.6662, 0.0549], ["Ga", 0.3317, 0.9996, 0.0558], ["Ga", 0.1673, 0.1658, 0.054], ["Ga", 0.3338, 0.4993, 0.0535], ["Ga", 0.4997, 0.8301, 0.0551], ["Ga", 0.5002, 0.3322, 0.0529], ["Ga", 0.6668, 0.6671, 0.054], ["Ga", 0.8339, 0.0009, 0.0531], ["Ga", 0.6676, 0.1673, 0.0557], ["Ga", 0.8339, 0.5006, 0.0532], ["Ga", 0.9985, 0.8333, 0.0534], ["Ga", 0.0009, 0.3343, 0.0532], ["N", 0.0, 0.5, 0.0674], ["N", 0.1667, 0.8333, 0.0674], ["N", 0.0, 0.0, 0.0674], ["N", 0.1667, 0.3333, 0.0674], ["N", 0.3333, 0.6667, 0.0674], ["N", 0.3333, 0.1667, 0.0674], ["N", 0.5, 0.5, 0.0674], ["N", 0.6667, 0.8333, 0.0674], ["N", 0.5, 0.0, 0.0674], ["N", 0.6667, 0.3333, 0.0674], ["N", 0.8333, 0.6667, 0.0674], ["N", 0.8333, 0.1667, 0.0674], ["Ga", 0.0, 0.5, 0.1081], ["Ga", 0.1667, 0.8333, 0.1081], ["Ga", 0.0, 0.0, 0.1081], ["Ga", 0.1667, 0.3333, 0.1081], ["Ga", 0.3333, 0.6667, 0.1081], ["Ga", 0.3333, 0.1667, 0.1081], ["Ga", 0.5, 0.5, 0.1081], ["Ga", 0.6667, 0.8333, 0.1081], ["Ga", 0.5, 0.0, 0.1081], ["Ga", 0.6667, 0.3333, 0.1081], ["Ga", 0.8333, 0.6667, 0.1081], ["Ga", 0.8333, 0.1667, 0.1081], ["N", 0.1667, 0.6667, 0.1215], ["N", 0.3333, 1.0, 0.1215], ["N", 0.1667, 0.1667, 0.1215], ["N", 0.3333, 0.5, 0.1215], ["N", 0.5, 0.8333, 0.1215], ["N", 0.5, 0.3333, 0.1215], ["N", 0.6667, 0.6667, 0.1215], ["N", 0.8333, 1.0, 0.1215], ["N", 0.6667, 0.1667, 0.1215], ["N", 0.8333, 0.5, 0.1215], ["N", 0.0, 0.8333, 0.1215], ["N", 1.0, 0.3333, 0.1215], ["Ga", 0.1667, 0.6667, 0.1622], ["Ga", 0.3333, 1.0, 0.1622], ["Ga", 0.1667, 0.1667, 0.1622], ["Ga", 0.3333, 0.5, 0.1622], ["Ga", 0.5, 0.8333, 0.1622], ["Ga", 0.5, 0.3333, 0.1622], ["Ga", 0.6667, 0.6667, 0.1622], ["Ga", 0.8333, 1.0, 0.1622], ["Ga", 0.6667, 0.1667, 0.1622], ["Ga", 0.8333, 0.5, 0.1622], ["Ga", 0.0, 0.8333, 0.1622], ["Ga", 1.0, 0.3333, 0.1622], ["N", 0.0, 0.5, 0.1755], ["N", 0.1667, 0.8333, 0.1755], ["N", 0.0, 0.0, 0.1755], ["N", 0.1667, 0.3333, 0.1755], ["N", 0.3333, 0.6667, 0.1755], ["N", 0.3333, 0.1667, 0.1755], ["N", 0.5, 0.5, 0.1755], ["N", 0.6667, 0.8333, 0.1755], ["N", 0.5, 0.0, 0.1755], ["N", 0.6667, 0.3333, 0.1755], ["N", 0.8333, 0.6667, 0.1755], ["N", 0.8333, 0.1667, 0.1755], ["Ga", 0.0, 0.5, 0.2163], ["Ga", 0.1667, 0.8333, 0.2163], ["Ga", 0.0, 0.0, 0.2163], ["Ga", 0.1667, 0.3333, 0.2163], ["Ga", 0.3333, 0.6667, 0.2163], ["Ga", 0.3333, 0.1667, 0.2163], ["Ga", 0.5, 0.5, 0.2163], ["Ga", 0.6667, 0.8333, 0.2163], ["Ga", 0.5, 0.0, 0.2163], ["Ga", 0.6667, 0.3333, 0.2163], ["Ga", 0.8333, 0.6667, 0.2163], ["Ga", 0.8333, 0.1667, 0.2163], ["N", 0.1667, 0.6667, 0.2296], ["N", 0.3333, 1.0, 0.2296], ["N", 0.1667, 0.1667, 0.2296], ["N", 0.3333, 0.5, 0.2296], ["N", 0.5, 0.8333, 0.2296], ["N", 0.5, 0.3333, 0.2296], ["N", 0.6667, 0.6667, 0.2296], ["N", 0.8333, 1.0, 0.2296], ["N", 0.6667, 0.1667, 0.2296], ["N", 0.8333, 0.5, 0.2296], ["N", 0.0, 0.8333, 0.2296], ["N", 1.0, 0.3333, 0.2296], ["H", 0.3333, 1.0, 0.2508], ["H", 0.1667, 0.1667, 0.2508], ["H", 0.3333, 0.5, 0.2508], ["H", 0.5, 0.8333, 0.2508], ["H", 0.6667, 0.6667, 0.2508], ["H", 0.6667, 0.1667, 0.2508], ["H", 0.8333, 0.5, 0.2508], ["H", 0.0, 0.8333, 0.2508], ["H", 1.0, 0.3333, 0.2508], ["B", 0.5942, 0.1648, 0.847], ["O", 0.645, 0.7126, 0.9314], ["O", 0.0299, 0.0436, 0.9611], ["O", 0.9405, 0.0996, 0.7294], ["Nb", 0.2449, 0.2026, 0.7861], ["B", 0.3107, 0.1175, 0.6477], ["O", 0.8274, 0.8445, 0.8435], ["O", 0.0811, 0.4177, 0.7747], ["B", 0.5616, 0.6145, 0.7314], ["O", 0.2991, 0.278, 0.8613], ["B", 0.2622, 0.1509, 0.8496], ["O", 0.3848, 0.8832, 0.8944], ["B", 0.8518, 0.2045, 0.9064], ["O", 0.4182, 0.823, 0.8474], ["O", 0.0481, 0.7481, 0.7087], ["O", 0.5342, 0.2158, 0.8639], ["O", 0.7936, 0.6762, 0.9618], ["O", 0.9294, 0.5892, 0.6556], ["O", 0.6627, 0.2904, 0.6617], ["O", 0.7371, 0.1957, 0.9194], ["B", 0.4577, 0.8962, 0.9184], ["B", 0.1121, 0.1712, 0.9495], ["B", 0.7726, 0.1127, 0.8565], ["B", 0.0948, 0.2686, 0.908], ["O", 0.1118, 0.5539, 0.6674], ["O", 0.1566, 0.5502, 0.8318], ["O", 0.4426, 0.4766, 0.6214], ["O", 0.1782, 0.2965, 0.9632], ["O", 0.9781, 0.2706, 0.9186], ["O", 0.126, 0.3641, 0.7113], ["O", 0.5425, 0.5241, 0.9627], ["O", 0.0426, 0.2189, 0.6552], ["O", 0.5694, 0.8724, 0.6582], ["O", 0.8182, 0.1379, 0.8306], ["O", 0.6496, 0.7098, 0.6593], ["B", 0.9127, 0.9667, 0.7329], ["O", 0.7441, 0.4243, 0.7178], ["O", 0.2384, 0.0529, 0.765], ["B", 0.4385, 0.715, 0.7578], ["O", 0.339, 0.0838, 0.9641], ["B", 0.5334, 0.2508, 0.7709], ["O", 0.6151, 0.5265, 0.7351], ["O", 0.5225, 0.0027, 0.6227], ["O", 0.5078, 0.6434, 0.7543], ["O", 0.251, 0.3177, 0.7516], ["O", 0.7967, 0.6161, 0.6203], ["B", 0.341, 0.7976, 0.8716], ["O", 0.9663, 0.8136, 0.6467], ["O", 0.2212, 0.6893, 0.7218], ["O", 0.6429, 0.876, 0.9641], ["O", 0.3028, 0.4685, 0.6591], ["B", 0.1162, 0.584, 0.8559], ["O", 0.4182, 0.1904, 0.6672], ["O", 0.7585, 0.1604, 0.7831], ["O", 0.6431, 0.2008, 0.8217], ["O", 0.8526, 0.5971, 0.839], ["O", 0.3384, 0.1657, 0.6216], ["B", 0.5068, 0.5636, 0.8546], ["O", 0.5525, 0.8533, 0.9182], ["O", 0.4768, 0.1293, 0.7549], ["O", 0.6928, 0.5665, 0.6883], ["O", 0.6214, 0.5538, 0.8653], ["B", 0.366, 0.5278, 0.6334], ["O", 0.9189, 0.7323, 0.749], ["O", 0.5927, 0.9651, 0.8128], ["O", 0.7885, 0.7171, 0.7891], ["Nb", 0.1205, 0.3899, 0.6738], ["O", 0.1657, 0.8374, 0.6229], ["B", 0.1838, 0.6864, 0.9608], ["B", 0.6145, 0.8132, 0.9386], ["B", 0.7071, 0.117, 0.8102], ["O", 0.6921, 0.8463, 0.6199], ["B", 0.5374, 0.2907, 0.9185], ["O", 0.2914, 0.0659, 0.8664], ["O", 0.8647, 0.1696, 0.6225], ["O", 0.84, 0.3043, 0.7436], ["B", 0.6516, 0.481, 0.8851], ["B", 0.9802, 0.798, 0.724], ["O", 0.832, 0.8885, 0.7551], ["B", 0.7802, 0.3033, 0.6694], ["B", 0.0841, 0.6523, 0.7173], ["O", 0.3417, 0.6275, 0.6222], ["O", 0.9719, 0.9118, 0.7155], ["O", 0.4314, 0.1669, 0.9082], ["O", 0.8895, 0.3144, 0.6786], ["Nb", 0.7458, 0.686, 0.8274], ["O", 0.2198, 0.1206, 0.8231], ["O", 0.9908, 0.5193, 0.7248], ["Nb", 0.0656, 0.2699, 0.7485], ["B", 0.5377, 0.9332, 0.8379], ["B", 0.2815, 0.3805, 0.8723], ["O", 0.02, 0.4906, 0.6222], ["O", 0.1331, 0.1833, 0.9205], ["B", 0.8562, 0.4198, 0.7282], ["B", 0.9683, 0.1463, 0.6316], ["B", 0.0214, 0.5498, 0.647], ["O", 0.1657, 0.3573, 0.8867], ["O", 0.0156, 0.0682, 0.6193], ["B", 0.8696, 0.5331, 0.8613], ["O", 0.5605, 0.4118, 0.9059], ["B", 0.3269, 0.9644, 0.9545], ["B", 0.712, 0.2505, 0.9428], ["O", 0.2076, 0.8324, 0.9627], ["O", 0.0485, 0.5872, 0.9635], ["B", 0.7522, 0.2566, 0.7667], ["O", 0.2951, 0.9171, 0.7366], ["O", 0.5433, 0.6328, 0.8304], ["O", 0.2981, 0.6732, 0.9631], ["O", 0.4504, 0.2909, 0.7839], ["B", 0.5396, 0.9714, 0.649], ["O", 0.3516, 0.6765, 0.781], ["O", 0.6757, 0.3209, 0.7726], ["O", 0.774, 0.4805, 0.883], ["O", 0.5248, 0.048, 0.6705], ["O", 0.6144, 0.0494, 0.8591], ["B", 0.3236, 0.8127, 0.7325], ["B", 0.3388, 0.0341, 0.7521], ["O", 0.1903, 0.0054, 0.6568], ["B", 0.6621, 0.6342, 0.9522], ["O", 0.0536, 0.1539, 0.78], ["B", 0.8929, 0.6728, 0.6406], ["B", 0.634, 0.6508, 0.6842], ["O", 0.3841, 0.5165, 0.8683], ["B", 0.4144, 0.1443, 0.8804], ["O", 0.6158, 0.2948, 0.9411], ["O", 0.2089, 0.6874, 0.873], ["O", 0.8417, 0.144, 0.8807], ["Nb", 0.226, 0.5112, 0.7994], ["B", 0.5281, 0.1711, 0.6664], ["B", 0.6859, 0.5066, 0.7135], ["B", 0.6342, 0.81, 0.6452], ["O", 0.4446, 0.817, 0.7412], ["O", 0.9805, 0.5126, 0.8643], ["O", 0.5675, 0.6736, 0.7062], ["O", 0.433, 0.9581, 0.9412], ["O", 0.769, 0.2649, 0.9691], ["B", 0.8456, 0.779, 0.7645], ["O", 0.2807, 0.3873, 0.8072], ["B", 0.1076, 0.8872, 0.6418]]}, "structure_after_r2scan": {"lattice_angstrom": [[9.567, 5.524, 0.0], [-9.567, 5.524, 0.0], [0.0, 0.0, 48.032]], "sites_fractional": [["Ga", 0.0013, 0.5009, 0.5852], ["Ga", 0.165, 0.8339, 0.5852], ["Ga", 0.9956, 0.0057, 0.5844], ["Ga", 0.1651, 0.3285, 0.5779], ["Ga", 0.3316, 0.6616, 0.5855], ["Ga", 0.3321, 0.1628, 0.5845], ["Ga", 0.4952, 0.4997, 0.5856], ["Ga", 0.6645, 0.8322, 0.5838], ["Ga", 0.4975, 0.9951, 0.5856], ["Ga", 0.6674, 0.3353, 0.5787], ["Ga", 0.8273, 0.6661, 0.5844], ["Ga", 0.8315, 0.1623, 0.5854], ["N", 0.1671, 0.6675, 0.5717], ["N", 0.334, 0.9981, 0.571], ["N", 0.1695, 0.1644, 0.5692], ["N", 0.3299, 0.4969, 0.5693], ["N", 0.496, 0.8295, 0.5711], ["N", 0.4992, 0.3341, 0.5714], ["N", 0.6609, 0.6627, 0.5706], ["N", 0.8289, 0.999, 0.5696], ["N", 0.6661, 0.1658, 0.5718], ["N", 0.8357, 0.5007, 0.5703], ["N", 0.9963, 0.836, 0.5722], ["N", 0.998, 0.3319, 0.571], ["Ga", 0.1676, 0.6674, 0.531], ["Ga", 0.3335, 0.9992, 0.5307], ["Ga", 0.1671, 0.1651, 0.5292], ["Ga", 0.3342, 0.5013, 0.5294], ["Ga", 0.4994, 0.8326, 0.5307], ["Ga", 0.4985, 0.3339, 0.5302], ["Ga", 0.6658, 0.6663, 0.5305], ["Ga", 0.8328, 0.9996, 0.53], ["Ga", 0.6665, 0.1648, 0.5303], ["Ga", 0.8352, 0.5016, 0.5297], ["Ga", 0.9997, 0.834, 0.5311], ["Ga", 0.9985, 0.3333, 0.53], ["N", 0.0, 0.5, 0.5167], ["N", 0.1667, 0.8333, 0.5167], ["N", 0.0, 0.0, 0.5167], ["N", 0.1667, 0.3333, 0.5167], ["N", 0.3333, 0.6667, 0.5167], ["N", 0.3333, 0.1667, 0.5167], ["N", 0.5, 0.5, 0.5167], ["N", 0.6667, 0.8333, 0.5167], ["N", 0.5, 0.0, 0.5167], ["N", 0.6667, 0.3333, 0.5167], ["N", 0.8333, 0.6667, 0.5167], ["N", 0.8333, 0.1667, 0.5167], ["Ga", 0.0, 0.5, 0.476], ["Ga", 0.1667, 0.8333, 0.476], ["Ga", 0.0, 0.0, 0.476], ["Ga", 0.1667, 0.3333, 0.476], ["Ga", 0.3333, 0.6667, 0.476], ["Ga", 0.3333, 0.1667, 0.476], ["Ga", 0.5, 0.5, 0.476], ["Ga", 0.6667, 0.8333, 0.476], ["Ga", 0.5, 0.0, 0.476], ["Ga", 0.6667, 0.3333, 0.476], ["Ga", 0.8333, 0.6667, 0.476], ["Ga", 0.8333, 0.1667, 0.476], ["N", 0.1667, 0.6667, 0.4627], ["N", 0.3333, 1.0, 0.4627], ["N", 0.1667, 0.1667, 0.4627], ["N", 0.3333, 0.5, 0.4627], ["N", 0.5, 0.8333, 0.4627], ["N", 0.5, 0.3333, 0.4627], ["N", 0.6667, 0.6667, 0.4627], ["N", 0.8333, 1.0, 0.4627], ["N", 0.6667, 0.1667, 0.4627], ["N", 0.8333, 0.5, 0.4627], ["N", 0.0, 0.8333, 0.4627], ["N", 1.0, 0.3333, 0.4627], ["Ga", 0.1667, 0.6667, 0.4219], ["Ga", 0.3333, 1.0, 0.4219], ["Ga", 0.1667, 0.1667, 0.4219], ["Ga", 0.3333, 0.5, 0.4219], ["Ga", 0.5, 0.8333, 0.4219], ["Ga", 0.5, 0.3333, 0.4219], ["Ga", 0.6667, 0.6667, 0.4219], ["Ga", 0.8333, 1.0, 0.4219], ["Ga", 0.6667, 0.1667, 0.4219], ["Ga", 0.8333, 0.5, 0.4219], ["Ga", 0.0, 0.8333, 0.4219], ["Ga", 1.0, 0.3333, 0.4219], ["N", 0.0, 0.5, 0.4086], ["N", 0.1667, 0.8333, 0.4086], ["N", 0.0, 0.0, 0.4086], ["N", 0.1667, 0.3333, 0.4086], ["N", 0.3333, 0.6667, 0.4086], ["N", 0.3333, 0.1667, 0.4086], ["N", 0.5, 0.5, 0.4086], ["N", 0.6667, 0.8333, 0.4086], ["N", 0.5, 0.0, 0.4086], ["N", 0.6667, 0.3333, 0.4086], ["N", 0.8333, 0.6667, 0.4086], ["N", 0.8333, 0.1667, 0.4086], ["Ga", 0.0, 0.5, 0.3679], ["Ga", 0.1667, 0.8333, 0.3679], ["Ga", 0.0, 0.0, 0.3679], ["Ga", 0.1667, 0.3333, 0.3679], ["Ga", 0.3333, 0.6667, 0.3679], ["Ga", 0.3333, 0.1667, 0.3679], ["Ga", 0.5, 0.5, 0.3679], ["Ga", 0.6667, 0.8333, 0.3679], ["Ga", 0.5, 0.0, 0.3679], ["Ga", 0.6667, 0.3333, 0.3679], ["Ga", 0.8333, 0.6667, 0.3679], ["Ga", 0.8333, 0.1667, 0.3679], ["N", 0.1667, 0.6667, 0.3545], ["N", 0.3333, 1.0, 0.3545], ["N", 0.1667, 0.1667, 0.3545], ["N", 0.3333, 0.5, 0.3545], ["N", 0.5, 0.8333, 0.3545], ["N", 0.5, 0.3333, 0.3545], ["N", 0.6667, 0.6667, 0.3545], ["N", 0.8333, 1.0, 0.3545], ["N", 0.6667, 0.1667, 0.3545], ["N", 0.8333, 0.5, 0.3545], ["N", 0.0, 0.8333, 0.3545], ["N", 1.0, 0.3333, 0.3545], ["H", 0.3333, 1.0, 0.3333], ["H", 0.1667, 0.1667, 0.3333], ["H", 0.3333, 0.5, 0.3333], ["H", 0.5, 0.8333, 0.3333], ["H", 0.6667, 0.6667, 0.3333], ["H", 0.6667, 0.1667, 0.3333], ["H", 0.8333, 0.5, 0.3333], ["H", 0.0, 0.8333, 0.3333], ["H", 1.0, 0.3333, 0.3333], ["Ga", 0.004, 0.5069, 0.9983], ["Ga", 0.1636, 0.832, 0.0027], ["Ga", 0.004, 0.0083, 0.998], ["Ga", 0.17, 0.3297, 0.0], ["Ga", 0.3314, 0.6636, 0.0001], ["Ga", 0.3327, 0.1594, 0.9994], ["Ga", 0.5046, 0.5033, 0.9993], ["Ga", 0.6695, 0.8378, 0.0002], ["Ga", 0.4981, 0.9924, 0.0061], ["Ga", 0.6743, 0.3296, 0.999], ["Ga", 0.8277, 0.6666, 0.998], ["Ga", 0.8305, 0.1745, 0.9996], ["N", 0.1677, 0.6682, 0.0152], ["N", 0.3331, 0.9954, 0.0152], ["N", 0.1723, 0.1647, 0.0143], ["N", 0.3348, 0.499, 0.0128], ["N", 0.4978, 0.8273, 0.0144], ["N", 0.5037, 0.3304, 0.0107], ["N", 0.6679, 0.6719, 0.0144], ["N", 0.8368, 0.0088, 0.0123], ["N", 0.6611, 0.1608, 0.015], ["N", 0.8337, 0.5011, 0.0119], ["N", 0.9969, 0.8353, 0.0115], ["N", 0.0021, 0.3373, 0.0118], ["Ga", 0.1669, 0.6664, 0.0547], ["Ga", 0.3325, 0.9998, 0.0554], ["Ga", 0.1672, 0.1661, 0.0541], ["Ga", 0.3337, 0.4998, 0.0535], ["Ga", 0.4995, 0.8308, 0.0549], ["Ga", 0.5004, 0.333, 0.0529], ["Ga", 0.667, 0.6674, 0.0541], ["Ga", 0.8344, 0.0016, 0.0533], ["Ga", 0.667, 0.167, 0.0554], ["Ga", 0.834, 0.5011, 0.0532], ["Ga", 0.9983, 0.8336, 0.0532], ["Ga", 0.0009, 0.3346, 0.0532], ["N", 0.0, 0.5, 0.0674], ["N", 0.1667, 0.8333, 0.0674], ["N", 0.0, 0.0, 0.0674], ["N", 0.1667, 0.3333, 0.0674], ["N", 0.3333, 0.6667, 0.0674], ["N", 0.3333, 0.1667, 0.0674], ["N", 0.5, 0.5, 0.0674], ["N", 0.6667, 0.8333, 0.0674], ["N", 0.5, 0.0, 0.0674], ["N", 0.6667, 0.3333, 0.0674], ["N", 0.8333, 0.6667, 0.0674], ["N", 0.8333, 0.1667, 0.0674], ["Ga", 0.0, 0.5, 0.1081], ["Ga", 0.1667, 0.8333, 0.1081], ["Ga", 0.0, 0.0, 0.1081], ["Ga", 0.1667, 0.3333, 0.1081], ["Ga", 0.3333, 0.6667, 0.1081], ["Ga", 0.3333, 0.1667, 0.1081], ["Ga", 0.5, 0.5, 0.1081], ["Ga", 0.6667, 0.8333, 0.1081], ["Ga", 0.5, 0.0, 0.1081], ["Ga", 0.6667, 0.3333, 0.1081], ["Ga", 0.8333, 0.6667, 0.1081], ["Ga", 0.8333, 0.1667, 0.1081], ["N", 0.1667, 0.6667, 0.1215], ["N", 0.3333, 1.0, 0.1215], ["N", 0.1667, 0.1667, 0.1215], ["N", 0.3333, 0.5, 0.1215], ["N", 0.5, 0.8333, 0.1215], ["N", 0.5, 0.3333, 0.1215], ["N", 0.6667, 0.6667, 0.1215], ["N", 0.8333, 1.0, 0.1215], ["N", 0.6667, 0.1667, 0.1215], ["N", 0.8333, 0.5, 0.1215], ["N", 0.0, 0.8333, 0.1215], ["N", 1.0, 0.3333, 0.1215], ["Ga", 0.1667, 0.6667, 0.1622], ["Ga", 0.3333, 1.0, 0.1622], ["Ga", 0.1667, 0.1667, 0.1622], ["Ga", 0.3333, 0.5, 0.1622], ["Ga", 0.5, 0.8333, 0.1622], ["Ga", 0.5, 0.3333, 0.1622], ["Ga", 0.6667, 0.6667, 0.1622], ["Ga", 0.8333, 1.0, 0.1622], ["Ga", 0.6667, 0.1667, 0.1622], ["Ga", 0.8333, 0.5, 0.1622], ["Ga", 0.0, 0.8333, 0.1622], ["Ga", 1.0, 0.3333, 0.1622], ["N", 0.0, 0.5, 0.1755], ["N", 0.1667, 0.8333, 0.1755], ["N", 0.0, 0.0, 0.1755], ["N", 0.1667, 0.3333, 0.1755], ["N", 0.3333, 0.6667, 0.1755], ["N", 0.3333, 0.1667, 0.1755], ["N", 0.5, 0.5, 0.1755], ["N", 0.6667, 0.8333, 0.1755], ["N", 0.5, 0.0, 0.1755], ["N", 0.6667, 0.3333, 0.1755], ["N", 0.8333, 0.6667, 0.1755], ["N", 0.8333, 0.1667, 0.1755], ["Ga", 0.0, 0.5, 0.2163], ["Ga", 0.1667, 0.8333, 0.2163], ["Ga", 0.0, 0.0, 0.2163], ["Ga", 0.1667, 0.3333, 0.2163], ["Ga", 0.3333, 0.6667, 0.2163], ["Ga", 0.3333, 0.1667, 0.2163], ["Ga", 0.5, 0.5, 0.2163], ["Ga", 0.6667, 0.8333, 0.2163], ["Ga", 0.5, 0.0, 0.2163], ["Ga", 0.6667, 0.3333, 0.2163], ["Ga", 0.8333, 0.6667, 0.2163], ["Ga", 0.8333, 0.1667, 0.2163], ["N", 0.1667, 0.6667, 0.2296], ["N", 0.3333, 1.0, 0.2296], ["N", 0.1667, 0.1667, 0.2296], ["N", 0.3333, 0.5, 0.2296], ["N", 0.5, 0.8333, 0.2296], ["N", 0.5, 0.3333, 0.2296], ["N", 0.6667, 0.6667, 0.2296], ["N", 0.8333, 1.0, 0.2296], ["N", 0.6667, 0.1667, 0.2296], ["N", 0.8333, 0.5, 0.2296], ["N", 0.0, 0.8333, 0.2296], ["N", 1.0, 0.3333, 0.2296], ["H", 0.3333, 1.0, 0.2508], ["H", 0.1667, 0.1667, 0.2508], ["H", 0.3333, 0.5, 0.2508], ["H", 0.5, 0.8333, 0.2508], ["H", 0.6667, 0.6667, 0.2508], ["H", 0.6667, 0.1667, 0.2508], ["H", 0.8333, 0.5, 0.2508], ["H", 0.0, 0.8333, 0.2508], ["H", 1.0, 0.3333, 0.2508], ["B", 0.6078, 0.1987, 0.851], ["O", 0.6521, 0.7297, 0.9318], ["O", 0.0211, 0.05, 0.9611], ["O", 0.9524, 0.1174, 0.7334], ["Nb", 0.2482, 0.2181, 0.7913], ["B", 0.3102, 0.1188, 0.6473], ["O", 0.8501, 0.883, 0.8476], ["O", 0.0952, 0.4379, 0.7781], ["B", 0.5843, 0.6449, 0.7347], ["O", 0.3085, 0.3048, 0.8661], ["B", 0.2709, 0.1769, 0.8549], ["O", 0.3887, 0.907, 0.8995], ["B", 0.862, 0.2346, 0.9084], ["O", 0.4226, 0.8552, 0.8519], ["O", 0.0529, 0.7615, 0.712], ["O", 0.5443, 0.2471, 0.8675], ["O", 0.7875, 0.6702, 0.9615], ["O", 0.9359, 0.6019, 0.6567], ["O", 0.6587, 0.2955, 0.6696], ["O", 0.7451, 0.2284, 0.9199], ["B", 0.4673, 0.9176, 0.9222], ["B", 0.1069, 0.1772, 0.9495], ["B", 0.7812, 0.1372, 0.8598], ["B", 0.1005, 0.2948, 0.9105], ["O", 0.1084, 0.5502, 0.6676], ["O", 0.1729, 0.5756, 0.8361], ["O", 0.4432, 0.4793, 0.6218], ["O", 0.1799, 0.3016, 0.9635], ["O", 0.9865, 0.302, 0.9213], ["O", 0.1361, 0.3744, 0.7135], ["O", 0.534, 0.5426, 0.9628], ["O", 0.0275, 0.2181, 0.6572], ["O", 0.5668, 0.8721, 0.6576], ["O", 0.824, 0.157, 0.8338], ["O", 0.6523, 0.7144, 0.6608], ["B", 0.9251, 0.9846, 0.7373], ["O", 0.7652, 0.4528, 0.7214], ["O", 0.2385, 0.0641, 0.7712], ["B", 0.4538, 0.7383, 0.7611], ["O", 0.3233, 0.0876, 0.964], ["B", 0.5349, 0.2636, 0.7747], ["O", 0.6456, 0.5642, 0.7391], ["O", 0.5159, 0.0019, 0.6227], ["O", 0.5296, 0.6737, 0.7573], ["O", 0.2616, 0.3309, 0.7553], ["O", 0.7963, 0.6105, 0.6202], ["B", 0.345, 0.8247, 0.876], ["O", 0.9623, 0.8189, 0.6442], ["O", 0.2365, 0.713, 0.7223], ["O", 0.6539, 0.8914, 0.9652], ["O", 0.2931, 0.4603, 0.6586], ["B", 0.1267, 0.6066, 0.8597], ["O", 0.4141, 0.187, 0.6675], ["O", 0.7642, 0.1823, 0.7868], ["O", 0.6596, 0.2355, 0.826], ["O", 0.875, 0.6351, 0.8448], ["O", 0.3447, 0.1687, 0.6214], ["B", 0.525, 0.5962, 0.8596], ["O", 0.5641, 0.8776, 0.92], ["O", 0.4764, 0.1392, 0.7597], ["O", 0.7026, 0.5817, 0.6912], ["O", 0.6395, 0.5866, 0.8706], ["B", 0.3609, 0.5246, 0.6335], ["O", 0.944, 0.759, 0.7546], ["O", 0.5931, 0.9946, 0.8168], ["O", 0.8091, 0.7413, 0.7944], ["Nb", 0.1171, 0.389, 0.6758], ["O", 0.1652, 0.8405, 0.6227], ["B", 0.1841, 0.6916, 0.9605], ["B", 0.6245, 0.8317, 0.9395], ["B", 0.7141, 0.1428, 0.8139], ["O", 0.6933, 0.8432, 0.6203], ["B", 0.5521, 0.3199, 0.9233], ["O", 0.303, 0.0942, 0.8718], ["O", 0.8538, 0.169, 0.623], ["O", 0.8522, 0.3276, 0.7478], ["B", 0.6688, 0.5117, 0.8898], ["B", 0.9946, 0.8172, 0.7286], ["O", 0.8452, 0.9062, 0.7595], ["B", 0.7764, 0.307, 0.6765], ["B", 0.0969, 0.6711, 0.7199], ["O", 0.3343, 0.6227, 0.6222], ["O", 0.9824, 0.9282, 0.7196], ["O", 0.4492, 0.1973, 0.9125], ["O", 0.8888, 0.3194, 0.684], ["Nb", 0.7674, 0.7217, 0.8328], ["O", 0.2242, 0.1428, 0.8288], ["O", 0.0098, 0.537, 0.728], ["Nb", 0.0801, 0.2901, 0.7515], ["B", 0.5419, 0.9642, 0.8422], ["B", 0.2955, 0.4104, 0.8767], ["O", 0.0113, 0.4918, 0.6225], ["O", 0.123, 0.193, 0.9206], ["B", 0.8734, 0.4431, 0.7322], ["B", 0.9625, 0.1542, 0.6322], ["B", 0.019, 0.5522, 0.6475], ["O", 0.1806, 0.3914, 0.8911], ["O", 0.0249, 0.0943, 0.6178], ["B", 0.8853, 0.5609, 0.866], ["O", 0.5788, 0.4421, 0.911], ["B", 0.3245, 0.9727, 0.9558], ["B", 0.7246, 0.2735, 0.9449], ["O", 0.2057, 0.8374, 0.9622], ["O", 0.0497, 0.5914, 0.9635], ["B", 0.7591, 0.278, 0.7701], ["O", 0.2914, 0.9237, 0.7436], ["O", 0.5637, 0.6676, 0.8356], ["O", 0.3, 0.6812, 0.9629], ["O", 0.4531, 0.3035, 0.7881], ["B", 0.5367, 0.9715, 0.6488], ["O", 0.3658, 0.6946, 0.7842], ["O", 0.6773, 0.3371, 0.7748], ["O", 0.7883, 0.5065, 0.8874], ["O", 0.527, 0.0499, 0.6704], ["O", 0.6242, 0.0805, 0.8632], ["B", 0.331, 0.8297, 0.7363], ["B", 0.3377, 0.0435, 0.7583], ["O", 0.1847, 0.0105, 0.6557], ["B", 0.6595, 0.6434, 0.9522], ["O", 0.0613, 0.1737, 0.784], ["B", 0.892, 0.6758, 0.6404], ["B", 0.6429, 0.6647, 0.6866], ["O", 0.4002, 0.5451, 0.8725], ["B", 0.4279, 0.1748, 0.8847], ["O", 0.6274, 0.3182, 0.9466], ["O", 0.2137, 0.7137, 0.877], ["O", 0.8555, 0.172, 0.8833], ["Nb", 0.237, 0.533, 0.8032], ["B", 0.5259, 0.1714, 0.6689], ["B", 0.7059, 0.5337, 0.7171], ["B", 0.635, 0.8109, 0.6457], ["O", 0.4539, 0.8374, 0.7445], ["O", 0.99, 0.5301, 0.8675], ["O", 0.5814, 0.6938, 0.7087], ["O", 0.4433, 0.9742, 0.9462], ["O", 0.785, 0.2776, 0.97], ["B", 0.8655, 0.8015, 0.7696], ["O", 0.2914, 0.4091, 0.811], ["B", 0.1049, 0.891, 0.6409]]}, "definitions": "The barrier for holes is the channel's valence edge less the insulator's, and that for electrons is the insulator's conduction edge less the channel's. By our own rule, the glass's valence edge passes over one filled level for every 20 anions, which in oxides usually puts it 0.2 to 0.7 eV under the highest, and with nitrogen can put it further. Its conduction edge passes over up to as many empty levels that are spread over fewer than ten atoms.", "run_times": ["r²SCAN and HSE06 on the channel's crystal (4 atoms): 11 s on 16 vCPUs (Intel Xeon).", "melt, quench and vibrations of the glass with PET-MAD, 6 runs (130 atoms): 2,353 to 3,696 s each on 4 vCPUs (AMD EPYC).", "r²SCAN relaxation of the glass in the DFT code, 6 runs (130 atoms): 389 to 1,082 s each on 16 vCPUs (AMD EPYC, Intel Xeon).", "levels of the glass in the DFT code, once with HSE06 and twice with dielectric-dependent PBE0, 6 runs (130 atoms): 243 to 851 s each on 16 vCPUs (AMD EPYC, Intel Xeon).", "melt and quench of the insulator on the channel with PET-MAD, 10 runs (307 atoms): 897 to 2,189 s each on 16 vCPUs (AMD EPYC, Intel Xeon).", "r²SCAN relaxation of the stack in the DFT code, 10 runs (397 atoms): 556 to 1,227 s each on 16 vCPUs (AMD EPYC, Intel Xeon)."]}